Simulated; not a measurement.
{"material": "HfOs on InGaP₂(001)", "family": "metallic compounds on III–V and II–VI semiconductors", "design": {"semiconductor": "InGaP2", "face": "(001)", "contact": "HfOs"}, "name": "HfOs on InGaP₂(001)", "semiconductor": "InGaP2", "semiconductor_face": "(001)", "contact": "HfOs", "contact_structure": "relaxed from COD 1523505", "contact_space_group": "Pm-3m", "spin": "none, so any magnetic order is left out", "terminating_element": null, "segregated_element": null, "method": "Periodic cells of alternating semiconductor and contact, each with two interfaces and its own orientation of the contact, which takes the strain. The learned potential PET-MAD chose each cell's endings and arrangement. Our DFT code then relaxed all but the semiconductor's middle in r²SCAN (PAW, 480 eV). A barrier joins r²SCAN's Fermi level to the bulk's HSE06 band edges through the electrostatic potential in that middle, with spin–orbit coupling in the valence edge. It and the interface energy are means of the cell's two interfaces. The interface energy is against the bulk semiconductor and the strained contact, whose strain energy is the learned potential's, at the chemical potentials given, which are in the middle of any range that is left free, and against the pure element for any added atoms. That with no reservoir has each cell at the potentials that favour it least, of those that the two crystals allow with the difference between the two mixed elements held as given. A relaxation has settled once its forces are under 0.12 eV/Å and the next step promises under 0.03 eV, or once they are under 0.35 eV/Å and two steps have gained under 0.03 eV.", "check_against_measurements": {"summary": "This method failed its comparison with measurements on such contacts. Against 47 published barriers of cleanly laid contacts on III–V crystals, nearly all pure metals and two on an antimony-covered face, it was 0.30 eV off (root mean square), and 0.19 eV too low on average. The difference between two contacts on one crystal was 0.22 eV off, which is worse than the 0.17 eV of predicting none, though the difference between two semiconductors under one metal did beat that. These compounds, the ordered alloys and interface energies are unchecked. So these values are this method's, and aren't known to be a real contact's.", "properties": {}}, "notes": ["every interface is clean and at 0 K; the search lets the outer 3 to 4 Å of each crystal mix, which for a reactive metal can take up most or all of the contact, as that may be only 11 Å thick", "the search is short and can miss the lowest arrangement, and the barriers have no image lowering or band bending", "the k-mesh is shifted to leave out the zone's centre, so states at a band's very edge aren't sampled; a negative barrier means that the Fermi level lies in the band, and its size is rough", "VASP supplied the band edges' small steps from the k-mesh to the true extrema, and the spin–orbit shift", "the two mixed elements' chemical potentials differ as the energies of formation of InP and GaP do, or as nearly as the contact allows", "InGaP₂ is an ordered crystal, which stands for the alloy with equal parts"], "caution": "Some of these results are doubtful; see the notes after them.", "electron_barrier_eV": 0.76, "hole_barrier_eV": 0.97, "hse06_band_gap_eV": 1.73, "interface_energy_J_per_m2": 0.59, "interface_energy_with_no_reservoir_J_per_m2": 1.34, "values_are": "means over the cells", "cells_without_a_result": 0, "barrier_standard_error_eV": 0.13, "barrier_standard_error_is": "from the difference between a cell's two interfaces", "chemical_potentials_against_the_elements_eV": {"In": -0.35, "Ga": -0.64, "P": -0.35, "Hf": -0.77, "Os": -0.77}, "cells": [{"contact_face": "(100)", "contact_strains_percent": [-2.5, -2.5], "area_angstrom2": 80.1, "formula": "Ga20Hf40In20Os32P47", "electron_barrier_eV": 0.8, "hole_barrier_eV": 0.94, "interface_energy_J_per_m2": 0.45, "rough_electron_barriers_at_the_semiconductors_upper_and_lower_faces_from_the_field_in_its_middle_eV": [0.7, 0.89], "k_mesh": [4, 4, 1], "largest_force_eV_per_angstrom": 0.059, "relaxation_settled": true, "thickest_mixed_layer_angstrom": 0.0, "contact_atoms": 72, "contact_atoms_over_3.6_angstrom_from_the_semiconductors": 47, "structure_from_the_learned_potential": {"lattice_angstrom": [[4.002, 8.004, 0.0], [-8.004, 4.002, 0.0], [2.791, -1.945, 39.98]], "species": ["Hf", "Hf", "Hf", "Hf", "Hf", "Hf", "Hf", "Hf", "Os", "Os", "Os", "Os", "Os", "Os", "Os", "Os", "Hf", "Hf", "Hf", "Hf", "Hf", "Hf", "Hf", "Hf", "P", "P", "P", "P", "P", "P", "In", "In", "In", "In", "In", "P", "P", "P", "P", "P", "Ga", "Ga", "Ga", "Ga", "Ga", "P", "P", "P", "P", "P", "In", "In", "In", "In", "In", "P", "P", "P", "P", "P", "Ga", "Ga", "Ga", "Ga", "Ga", "P", "P", "P", "P", "P", "In", "In", "In", "In", "In", "P", "P", "P", "P", "P", "Ga", "Ga", "Ga", "Ga", "Ga", "P", "P", "P", "P", "P", "In", "In", "In", "In", "In", "P", "P", "P", "P", "P", "Ga", "Ga", "Ga", "Ga", "Ga", "P", "P", "P", "P", "P", "P", "Hf", "Hf", "Hf", "Hf", "Hf", "Hf", "Hf", "Hf", "Os", "Os", "Os", "Os", "Os", "Os", "Os", "Os", "Hf", "Hf", "Hf", "Hf", "Hf", "Hf", "Hf", "Hf", "Os", "Os", "Os", "Os", "Os", "Os", "Os", "Os", "Hf", "Hf", "Hf", "Hf", "Hf", "Hf", "Hf", "Hf", "Os", "Os", "Os", "Os", "Os", "Os", "Os", "Os"], "cartesian_positions_angstrom": [[-2.949, 4.939, -16.634], [0.058, 5.936, -16.635], [-0.948, 8.938, -16.612], [3.055, 6.942, -16.609], [-1.945, 1.936, -16.602], [-3.945, 7.943, -16.592], [-5.948, 3.931, -16.574], [1.063, 2.932, -16.577], [-0.914, 3.939, -14.994], [1.035, 7.925, -14.968], [-1.93, 6.937, -14.957], [2.033, 4.938, -14.957], [-3.936, 2.922, -14.921], [-2.939, 9.934, -14.915], [0.061, 0.944, -14.904], [-4.969, 5.936, -14.898], [-2.858, 4.905, -13.403], [2.941, 6.966, -13.32], [-3.884, 8.003, -13.247], [-1.999, 1.988, -13.216], [-5.895, 3.808, -13.236], [-0.924, 8.856, -13.21], [0.016, 5.953, -13.255], [1.002, 3.02, -13.166], [0.083, 0.89, -12.261], [-4.825, 5.89, -12.235], [2.1, 4.981, -11.946], [1.105, 8.136, -11.601], [-1.36, 4.022, -11.465], [-2.362, 8.11, -11.187], [-1.954, 10.319, -9.999], [-5.956, 5.248, -9.897], [-2.064, 2.011, -9.83], [-2.0, 6.006, -9.827], [1.955, 6.294, -9.775], [0.049, 1.951, -8.412], [-3.953, 10.091, -8.373], [-4.039, 5.945, -8.338], [-0.059, 10.043, -8.296], [-0.024, 6.02, -8.264], [-3.98, 4.004, -6.969], [-4.025, 8.028, -7.104], [-0.001, 0.016, -6.998], [0.042, 3.967, -7.053], [-0.022, 8.038, -6.989], [-6.001, 4.005, -5.697], [2.02, 3.997, -5.739], [1.997, 8.011, -5.709], [-1.958, 3.991, -5.721], [-2.042, 8.008, -5.735], [-2.001, 10.005, -4.164], [-6.003, 6.003, -4.164], [2.001, 6.003, -4.164], [-2.001, 2.001, -4.164], [-2.001, 6.003, -4.164], [0.0, 10.005, -2.616], [-4.002, 6.003, -2.616], [-4.002, 10.005, -2.616], [0.0, 2.001, -2.616], [0.0, 6.003, -2.616], [-4.002, 4.002, -1.308], [-4.002, 8.004, -1.308], [0.0, 0.0, -1.308], [0.0, 4.002, -1.308], [0.0, 8.004, -1.308], [-6.003, 4.002, 0.0], [2.001, 4.002, 0.0], [2.001, 8.004, 0.0], [-2.001, 4.002, 0.0], [-2.001, 8.004, 0.0], [-2.001, 10.005, 1.549], [-6.003, 6.003, 1.549], [2.001, 6.003, 1.549], [-2.001, 2.001, 1.549], [-2.001, 6.003, 1.549], [0.0, 10.005, 3.098], [-4.002, 6.003, 3.098], [-4.002, 10.005, 3.098], [0.0, 2.001, 3.098], [0.0, 6.003, 3.098], [-4.002, 4.002, 4.406], [-4.002, 8.004, 4.406], [0.0, 0.0, 4.406], [0.0, 4.002, 4.406], [0.0, 8.004, 4.406], [-6.014, 4.036, 5.718], [2.008, 4.022, 5.723], [2.021, 7.96, 5.725], [-1.994, 3.937, 5.689], [-2.021, 8.033, 5.721], [-2.06, 5.958, 7.16], [-1.917, 1.945, 7.268], [-2.064, 10.06, 7.274], [-5.993, 6.044, 7.278], [2.023, 5.988, 7.33], [0.058, 2.038, 8.911], [0.031, 9.949, 8.712], [-0.086, 6.02, 8.727], [-3.99, 5.974, 8.822], [-4.026, 10.003, 8.964], [-3.939, 3.896, 10.013], [-0.248, 4.113, 10.094], [-7.742, 4.039, 10.234], [-0.687, 8.013, 9.881], [-3.17, 7.94, 9.944], [-5.754, 3.47, 11.488], [-2.18, 3.963, 11.619], [1.062, 4.801, 11.935], [2.99, 8.863, 12.166], [-0.159, 8.041, 12.23], [-3.32, 7.092, 12.284], [-1.196, 5.908, 13.275], [-4.189, 4.906, 13.384], [-2.147, 9.128, 13.402], [0.931, 10.054, 13.392], [-0.168, 3.013, 13.454], [1.839, 6.92, 13.429], [-5.221, 7.99, 13.6], [-3.108, 12.01, 13.561], [-0.162, 7.99, 15.049], [-3.141, 6.986, 15.083], [-4.158, 10.003, 15.123], [-1.12, 10.989, 15.165], [2.819, 9.002, 15.124], [-2.15, 4.002, 15.124], [-6.164, 5.986, 15.116], [0.819, 5.004, 15.198], [-2.146, 8.99, 16.768], [-1.166, 6.008, 16.756], [0.849, 9.986, 16.782], [-4.147, 4.993, 16.791], [1.833, 7.002, 16.783], [-5.154, 7.993, 16.816], [-0.167, 2.993, 16.808], [-3.156, 11.997, 16.821], [-3.153, 6.992, 18.428], [-2.16, 3.993, 18.44], [0.839, 4.996, 18.44], [-6.157, 5.99, 18.429], [-1.152, 10.992, 18.443], [-0.159, 7.993, 18.426], [2.842, 8.992, 18.442], [-4.157, 9.994, 18.425], [-4.155, 4.99, 20.091], [0.844, 9.995, 20.091], [-0.158, 2.994, 20.082], [-3.155, 11.996, 20.089], [-2.153, 8.996, 20.078], [-1.156, 5.996, 20.079], [1.844, 6.995, 20.079], [-5.156, 7.994, 20.077], [-3.153, 6.989, 21.724], [-2.16, 3.992, 21.748], [0.841, 4.996, 21.727], [-6.156, 5.987, 21.72], [-1.152, 10.994, 21.75], [-0.156, 7.993, 21.734], [2.842, 8.992, 21.736], [-4.157, 9.997, 21.721]]}, "structure_relaxed_in_r2scan": {"lattice_angstrom": [[4.002, 8.004, 0.0], [-8.004, 4.002, 0.0], [2.79, -1.901, 40.104]], "species": ["Hf", "Hf", "Hf", "Hf", "Hf", "Hf", "Hf", "Hf", "Os", "Os", "Os", "Os", "Os", "Os", "Os", "Os", "Hf", "Hf", "Hf", "Hf", "Hf", "Hf", "Hf", "Hf", "P", "P", "P", "P", "P", "P", "In", "In", "In", "In", "In", "P", "P", "P", "P", "P", "Ga", "Ga", "Ga", "Ga", "Ga", "P", "P", "P", "P", "P", "In", "In", "In", "In", "In", "P", "P", "P", "P", "P", "Ga", "Ga", "Ga", "Ga", "Ga", "P", "P", "P", "P", "P", "In", "In", "In", "In", "In", "P", "P", "P", "P", "P", "Ga", "Ga", "Ga", "Ga", "Ga", "P", "P", "P", "P", "P", "In", "In", "In", "In", "In", "P", "P", "P", "P", "P", "Ga", "Ga", "Ga", "Ga", "Ga", "P", "P", "P", "P", "P", "P", "Hf", "Hf", "Hf", "Hf", "Hf", "Hf", "Hf", "Hf", "Os", "Os", "Os", "Os", "Os", "Os", "Os", "Os", "Hf", "Hf", "Hf", "Hf", "Hf", "Hf", "Hf", "Hf", "Os", "Os", "Os", "Os", "Os", "Os", "Os", "Os", "Hf", "Hf", "Hf", "Hf", "Hf", "Hf", "Hf", "Hf", "Os", "Os", "Os", "Os", "Os", "Os", "Os", "Os"], "cartesian_positions_angstrom": [[-2.929, 4.896, -16.687], [0.072, 5.885, -16.702], [-0.934, 8.886, -16.675], [3.071, 6.892, -16.676], [-1.928, 1.891, -16.665], [-3.934, 7.894, -16.649], [-5.932, 3.883, -16.642], [1.077, 2.878, -16.642], [-0.9, 3.887, -15.054], [1.06, 7.879, -15.063], [-1.913, 6.89, -15.013], [2.051, 4.886, -15.073], [-3.926, 2.869, -14.994], [-2.922, 9.88, -14.998], [0.069, 0.884, -14.993], [-4.952, 5.887, -14.966], [-2.841, 4.875, -13.458], [2.926, 6.873, -13.366], [-3.916, 7.998, -13.274], [-1.978, 1.941, -13.308], [-5.899, 3.773, -13.336], [-0.89, 8.757, -13.293], [0.093, 5.847, -13.338], [1.033, 3.024, -13.152], [0.08, 0.833, -12.356], [-4.781, 5.828, -12.24], [2.132, 4.976, -11.82], [1.101, 8.092, -11.598], [-1.372, 4.021, -11.472], [-2.351, 8.193, -11.216], [-2.013, 10.333, -9.922], [-5.942, 5.212, -9.872], [-2.055, 2.005, -9.877], [-2.0, 6.04, -9.888], [1.929, 6.217, -9.69], [0.042, 1.957, -8.42], [-3.985, 10.098, -8.288], [-4.02, 5.968, -8.348], [-0.036, 10.049, -8.301], [-0.078, 6.042, -8.234], [-3.971, 4.016, -6.983], [-4.036, 8.02, -7.076], [-0.006, 0.042, -6.972], [0.019, 3.972, -7.054], [-0.032, 8.054, -6.981], [-5.991, 4.014, -5.693], [1.997, 3.998, -5.729], [1.985, 8.018, -5.696], [-1.966, 3.992, -5.71], [-2.047, 8.014, -5.718], [-2.001, 10.005, -4.164], [-6.003, 6.003, -4.164], [2.001, 6.003, -4.164], [-2.001, 2.001, -4.164], [-2.001, 6.003, -4.164], [0.0, 10.005, -2.616], [-4.002, 6.003, -2.616], [-4.002, 10.005, -2.616], [0.0, 2.001, -2.616], [0.0, 6.003, -2.616], [-4.002, 4.002, -1.308], [-4.002, 8.004, -1.308], [0.0, 0.0, -1.308], [0.0, 4.002, -1.308], [0.0, 8.004, -1.308], [-6.003, 4.002, 0.0], [2.001, 4.002, 0.0], [2.001, 8.004, 0.0], [-2.001, 4.002, 0.0], [-2.001, 8.004, 0.0], [-2.001, 10.005, 1.549], [-6.003, 6.003, 1.549], [2.001, 6.003, 1.549], [-2.001, 2.001, 1.549], [-2.001, 6.003, 1.549], [0.0, 10.005, 3.098], [-4.002, 6.003, 3.098], [-4.002, 10.005, 3.098], [0.0, 2.001, 3.098], [0.0, 6.003, 3.098], [-4.002, 4.002, 4.406], [-4.002, 8.004, 4.406], [0.0, 0.0, 4.406], [0.0, 4.002, 4.406], [0.0, 8.004, 4.406], [-6.015, 4.031, 5.716], [2.005, 4.018, 5.712], [2.017, 7.957, 5.716], [-1.999, 3.941, 5.685], [-2.025, 8.034, 5.726], [-2.077, 5.954, 7.168], [-1.94, 1.942, 7.252], [-2.077, 10.063, 7.291], [-5.999, 6.041, 7.268], [2.023, 5.979, 7.316], [0.032, 2.041, 8.871], [0.028, 9.964, 8.723], [-0.087, 6.006, 8.708], [-4.013, 5.958, 8.831], [-4.049, 10.0, 8.976], [-3.958, 3.898, 10.05], [-0.229, 4.094, 10.086], [-7.727, 4.064, 10.206], [-0.658, 8.0, 9.853], [-3.161, 7.932, 9.922], [-5.808, 3.464, 11.475], [-2.165, 3.959, 11.63], [1.014, 4.808, 11.966], [3.022, 8.865, 12.206], [-0.169, 8.067, 12.172], [-3.327, 7.114, 12.28], [-1.184, 5.911, 13.244], [-4.157, 4.912, 13.381], [-2.126, 9.122, 13.448], [0.915, 10.043, 13.408], [-0.185, 3.015, 13.433], [1.823, 6.931, 13.456], [-5.23, 8.002, 13.6], [-3.08, 12.018, 13.593], [-0.149, 8.001, 15.096], [-3.135, 6.996, 15.095], [-4.141, 10.007, 15.156], [-1.1, 10.997, 15.175], [2.843, 8.996, 15.149], [-2.138, 4.004, 15.139], [-6.144, 5.991, 15.149], [0.847, 5.02, 15.196], [-2.136, 8.995, 16.782], [-1.148, 6.005, 16.756], [0.865, 9.996, 16.786], [-4.129, 4.997, 16.787], [1.856, 7.002, 16.79], [-5.138, 7.996, 16.816], [-0.148, 3.0, 16.799], [-3.135, 11.998, 16.83], [-3.139, 6.999, 18.447], [-2.144, 3.997, 18.468], [0.848, 4.996, 18.461], [-6.141, 5.994, 18.46], [-1.138, 10.996, 18.471], [-0.142, 7.996, 18.455], [2.863, 8.996, 18.465], [-4.142, 9.996, 18.455], [-4.141, 4.991, 20.121], [0.857, 9.996, 20.124], [-0.146, 2.994, 20.113], [-3.141, 11.996, 20.123], [-2.144, 8.996, 20.114], [-1.147, 5.995, 20.109], [1.854, 6.991, 20.111], [-5.147, 7.992, 20.109], [-3.14, 6.984, 21.751], [-2.142, 3.988, 21.788], [0.853, 4.996, 21.764], [-6.144, 5.985, 21.758], [-1.136, 10.994, 21.785], [-0.142, 7.992, 21.77], [2.855, 8.992, 21.773], [-4.145, 9.999, 21.756]]}}, {"contact_face": "(111)", "contact_strains_percent": [4.7, 0.7], "area_angstrom2": 96.1, "formula": "Ga24Hf35In24Os29P57", "electron_barrier_eV": 0.73, "hole_barrier_eV": 1.01, "interface_energy_J_per_m2": 0.72, "rough_electron_barriers_at_the_semiconductors_upper_and_lower_faces_from_the_field_in_its_middle_eV": [0.49, 0.97], "k_mesh": [4, 2, 1], "largest_force_eV_per_angstrom": 0.1, "relaxation_settled": true, "thickest_mixed_layer_angstrom": 0.1, "contact_atoms": 64, "contact_atoms_over_3.6_angstrom_from_the_semiconductors": 35, "structure_from_the_learned_potential": {"lattice_angstrom": [[-8.004, 0.0, 0.0], [-4.002, -12.006, 0.0], [-1.516, 5.47, 36.482]], "species": ["Os", "Os", "Os", "Os", "Os", "Hf", "Hf", "Hf", "Hf", "Hf", "Os", "Os", "Os", "Os", "Os", "Hf", "Hf", "Hf", "Hf", "Hf", "P", "P", "P", "P", "P", "P", "P", "P", "In", "In", "In", "In", "In", "In", "P", "P", "P", "P", "P", "P", "Ga", "Ga", "Ga", "Ga", "Ga", "Ga", "P", "P", "P", "P", "P", "P", "In", "In", "In", "In", "In", "In", "P", "P", "P", "P", "P", "P", "Ga", "Ga", "Ga", "Ga", "Ga", "Ga", "P", "P", "P", "P", "P", "P", "In", "In", "In", "In", "In", "In", "P", "P", "P", "P", "P", "P", "Ga", "Ga", "Ga", "Ga", "Ga", "Ga", "P", "P", "P", "P", "P", "P", "In", "In", "In", "In", "In", "In", "P", "P", "P", "P", "P", "P", "Ga", "Ga", "Ga", "Ga", "Ga", "Ga", "P", "P", "P", "P", "P", "Hf", "P", "P", "Hf", "Hf", "Hf", "Hf", "Os", "Os", "Os", "Os", "Hf", "Hf", "Hf", "Hf", "Hf", "Os", "Os", "Os", "Os", "Os", "Hf", "Hf", "Hf", "Hf", "Hf", "Os", "Os", "Os", "Os", "Os", "Hf", "Hf", "Hf", "Hf", "Hf", "Os", "Os", "Os", "Os", "Os", "Hf", "Hf", "Hf", "Hf", "Hf"], "cartesian_positions_angstrom": [[-2.946, -6.323, -15.698], [-2.973, -1.555, -15.667], [-10.93, -11.108, -15.633], [-6.988, -3.939, -15.688], [-6.939, -8.743, -15.597], [-8.306, -1.578, -14.932], [-8.251, -11.169, -14.709], [-8.287, -6.326, -14.779], [-4.351, -3.897, -14.72], [-4.284, -8.706, -14.624], [-1.716, -4.009, -14.034], [-9.622, -8.636, -13.944], [-5.54, -6.274, -13.927], [-5.769, -1.45, -13.931], [-5.532, -11.308, -13.814], [-2.86, -6.256, -12.921], [-7.313, -3.768, -12.831], [-2.71, -1.729, -12.836], [-7.088, -8.759, -12.703], [-10.538, -10.891, -12.688], [-8.009, -0.966, -12.451], [-7.381, -11.331, -12.134], [-7.242, -6.259, -12.276], [-4.73, -9.747, -12.219], [-4.954, -4.955, -12.004], [-5.019, -2.665, -12.036], [-9.486, -8.419, -11.59], [-1.6, -4.024, -11.632], [-9.962, -6.143, -9.947], [-2.029, -1.917, -9.924], [-5.985, -1.321, -9.934], [-6.015, -6.565, -9.868], [-9.995, -10.307, -9.761], [-6.022, -9.533, -9.818], [-7.987, -1.967, -8.414], [-8.001, -6.02, -8.354], [-3.981, -6.037, -8.374], [-7.991, -10.028, -8.263], [-4.028, -1.956, -8.335], [-4.028, -9.99, -8.294], [-8.024, -8.002, -7.001], [-7.997, -3.98, -7.079], [-3.977, -7.992, -6.996], [-4.016, -3.994, -7.076], [-7.972, -12.025, -6.97], [-0.024, -0.006, -7.024], [-10.001, -8.002, -5.691], [-2.002, -3.999, -5.754], [-6.002, -7.997, -5.714], [-6.007, -4.005, -5.746], [-10.013, -12.009, -5.716], [-5.985, -12.014, -5.685], [-10.005, -10.005, -4.164], [-2.001, -6.003, -4.164], [-6.003, -10.005, -4.164], [-6.003, -6.003, -4.164], [-6.003, -2.001, -4.164], [-2.001, -2.001, -4.164], [-8.004, -10.005, -2.616], [-8.004, -6.003, -2.616], [-4.002, -10.005, -2.616], [-4.002, -6.003, -2.616], [-4.002, -2.001, -2.616], [-8.004, -2.001, -2.616], [-8.004, -8.004, -1.308], [-8.004, -4.002, -1.308], [-4.002, -8.004, -1.308], [-4.002, -4.002, -1.308], [-8.004, -12.006, -1.308], [0.0, 0.0, -1.308], [-10.005, -8.004, 0.0], [-2.001, -4.002, 0.0], [-6.003, -8.004, 0.0], [-6.003, -4.002, 0.0], [-10.005, -12.006, 0.0], [-6.003, -12.006, 0.0], [-10.005, -10.005, 1.549], [-2.001, -6.003, 1.549], [-6.003, -10.005, 1.549], [-6.003, -6.003, 1.549], [-6.003, -2.001, 1.549], [-2.001, -2.001, 1.549], [-8.004, -10.005, 3.098], [-8.004, -6.003, 3.098], [-4.002, -10.005, 3.098], [-4.002, -6.003, 3.098], [-4.002, -2.001, 3.098], [-8.004, -2.001, 3.098], [-8.004, -8.004, 4.406], [-8.004, -4.002, 4.406], [-4.002, -8.004, 4.406], [-4.002, -4.002, 4.406], [-8.004, -12.006, 4.406], [0.0, 0.0, 4.406], [-9.999, -8.046, 5.698], [-2.014, -3.938, 5.711], [-6.01, -8.069, 5.705], [-5.986, -3.972, 5.729], [-9.989, -12.058, 5.737], [-6.02, -11.981, 5.748], [-5.974, -6.039, 7.149], [-10.009, -5.992, 7.132], [-9.977, -10.049, 7.251], [-2.101, -1.955, 7.312], [-6.058, -10.005, 7.349], [-5.911, -2.012, 7.363], [-8.0, -5.921, 8.648], [-3.975, -10.022, 8.81], [-3.974, -6.209, 8.729], [-8.038, -1.976, 8.777], [-8.075, -9.851, 8.924], [-3.969, -2.024, 9.038], [-4.0, -4.191, 9.874], [-7.895, -4.034, 9.991], [-7.981, -7.776, 10.085], [-3.768, -8.09, 10.16], [-0.042, -0.031, 10.058], [-8.062, -10.579, 11.23], [-5.86, -3.492, 11.285], [-6.15, -12.064, 11.463], [-5.145, -8.136, 12.075], [-10.196, -11.933, 11.72], [-2.56, -4.166, 11.764], [-4.19, -1.617, 11.936], [-10.027, -8.0, 11.868], [-7.824, -5.677, 12.084], [-4.367, -10.54, 12.557], [-4.704, -5.601, 12.597], [-8.311, -3.166, 12.6], [-7.649, -8.048, 12.733], [-1.82, -5.854, 13.379], [-9.672, -10.165, 13.324], [-1.639, -0.951, 13.566], [-5.73, -3.269, 13.633], [-6.92, -0.845, 14.235], [-3.051, -3.283, 14.339], [-7.062, -10.656, 14.344], [-7.13, -5.543, 14.567], [-3.178, -8.058, 14.325], [-4.374, -10.516, 15.224], [-4.361, -0.888, 15.245], [-4.439, -5.633, 15.289], [-8.403, -3.252, 15.33], [-8.439, -8.045, 15.297], [-1.706, -0.908, 16.233], [-9.734, -10.471, 16.133], [-5.801, -8.073, 16.102], [-9.807, -5.677, 16.216], [-5.728, -3.215, 16.321], [-7.081, -10.475, 17.04], [-3.13, -8.073, 17.08], [-7.107, -5.665, 17.186], [-3.077, -3.274, 17.128], [-7.071, -0.857, 17.091], [-8.433, -3.277, 18.098], [-4.432, -0.857, 18.042], [-4.417, -10.464, 18.0], [-8.467, -8.059, 18.019], [-4.448, -5.677, 18.076], [-1.761, -0.874, 18.964], [-9.8, -10.458, 18.947], [-5.803, -8.079, 18.87], [-9.779, -5.673, 18.988], [-5.786, -3.266, 19.019], [-7.11, -5.649, 19.927], [-3.127, -3.28, 19.858], [-7.101, -0.855, 19.865], [-7.152, -10.493, 19.77], [-3.124, -8.052, 19.859]]}, "structure_relaxed_in_r2scan": {"lattice_angstrom": [[-8.004, 0.0, 0.0], [-4.002, -12.006, 0.0], [-1.499, 5.432, 36.504]], "species": ["Os", "Os", "Os", "Os", "Os", "Hf", "Hf", "Hf", "Hf", "Hf", "Os", "Os", "Os", "Os", "Os", "Hf", "Hf", "Hf", "Hf", "Hf", "P", "P", "P", "P", "P", "P", "P", "P", "In", "In", "In", "In", "In", "In", "P", "P", "P", "P", "P", "P", "Ga", "Ga", "Ga", "Ga", "Ga", "Ga", "P", "P", "P", "P", "P", "P", "In", "In", "In", "In", "In", "In", "P", "P", "P", "P", "P", "P", "Ga", "Ga", "Ga", "Ga", "Ga", "Ga", "P", "P", "P", "P", "P", "P", "In", "In", "In", "In", "In", "In", "P", "P", "P", "P", "P", "P", "Ga", "Ga", "Ga", "Ga", "Ga", "Ga", "P", "P", "P", "P", "P", "P", "In", "In", "In", "In", "In", "In", "P", "P", "P", "P", "P", "P", "Ga", "Ga", "Ga", "Ga", "Ga", "Ga", "P", "P", "P", "P", "P", "Hf", "P", "P", "Hf", "Hf", "Hf", "Hf", "Os", "Os", "Os", "Os", "Hf", "Hf", "Hf", "Hf", "Hf", "Os", "Os", "Os", "Os", "Os", "Hf", "Hf", "Hf", "Hf", "Hf", "Os", "Os", "Os", "Os", "Os", "Hf", "Hf", "Hf", "Hf", "Hf", "Os", "Os", "Os", "Os", "Os", "Hf", "Hf", "Hf", "Hf", "Hf"], "cartesian_positions_angstrom": [[-2.932, -6.292, -15.712], [-2.978, -1.534, -15.694], [-10.911, -11.078, -15.649], [-7.017, -3.88, -15.734], [-6.917, -8.684, -15.624], [-8.324, -1.533, -14.952], [-8.233, -11.118, -14.747], [-8.26, -6.262, -14.791], [-4.378, -3.886, -14.779], [-4.27, -8.668, -14.627], [-1.758, -3.97, -14.038], [-9.564, -8.558, -13.937], [-5.496, -6.28, -13.969], [-5.732, -1.414, -13.932], [-5.516, -11.306, -13.811], [-2.859, -6.276, -12.922], [-7.34, -3.661, -12.903], [-2.792, -1.695, -12.884], [-7.038, -8.667, -12.701], [-10.568, -10.856, -12.745], [-8.031, -0.941, -12.437], [-7.394, -11.304, -12.145], [-7.06, -6.076, -12.137], [-4.724, -9.725, -12.208], [-5.008, -5.031, -11.999], [-5.056, -2.695, -12.007], [-9.442, -8.399, -11.592], [-1.606, -4.012, -11.684], [-9.955, -6.155, -9.966], [-2.026, -1.893, -9.957], [-6.012, -1.311, -9.917], [-6.019, -6.793, -9.723], [-9.98, -10.355, -9.799], [-6.011, -9.658, -9.837], [-8.001, -1.968, -8.417], [-8.017, -6.026, -8.343], [-3.972, -6.038, -8.382], [-7.992, -10.046, -8.268], [-4.03, -1.97, -8.358], [-4.004, -10.009, -8.297], [-8.031, -8.019, -7.0], [-7.995, -3.98, -7.079], [-3.966, -8.008, -7.007], [-4.011, -3.998, -7.079], [-7.982, -12.04, -6.981], [-0.029, -0.013, -7.022], [-10.004, -8.007, -5.68], [-2.001, -3.998, -5.749], [-5.997, -7.999, -5.716], [-6.004, -4.004, -5.741], [-10.018, -12.013, -5.709], [-5.996, -12.013, -5.682], [-10.005, -10.005, -4.164], [-2.001, -6.003, -4.164], [-6.003, -10.005, -4.164], [-6.003, -6.003, -4.164], [-6.003, -2.001, -4.164], [-2.001, -2.001, -4.164], [-8.004, -10.005, -2.616], [-8.004, -6.003, -2.616], [-4.002, -10.005, -2.616], [-4.002, -6.003, -2.616], [-4.002, -2.001, -2.616], [-8.004, -2.001, -2.616], [-8.004, -8.004, -1.308], [-8.004, -4.002, -1.308], [-4.002, -8.004, -1.308], [-4.002, -4.002, -1.308], [-8.004, -12.006, -1.308], [0.0, 0.0, -1.308], [-10.005, -8.004, 0.0], [-2.001, -4.002, 0.0], [-6.003, -8.004, 0.0], [-6.003, -4.002, 0.0], [-10.005, -12.006, 0.0], [-6.003, -12.006, 0.0], [-10.005, -10.005, 1.549], [-2.001, -6.003, 1.549], [-6.003, -10.005, 1.549], [-6.003, -6.003, 1.549], [-6.003, -2.001, 1.549], [-2.001, -2.001, 1.549], [-8.004, -10.005, 3.098], [-8.004, -6.003, 3.098], [-4.002, -10.005, 3.098], [-4.002, -6.003, 3.098], [-4.002, -2.001, 3.098], [-8.004, -2.001, 3.098], [-8.004, -8.004, 4.406], [-8.004, -4.002, 4.406], [-4.002, -8.004, 4.406], [-4.002, -4.002, 4.406], [-8.004, -12.006, 4.406], [0.0, 0.0, 4.406], [-10.002, -8.037, 5.695], [-2.015, -3.941, 5.71], [-6.012, -8.064, 5.704], [-5.984, -3.957, 5.734], [-9.996, -12.063, 5.736], [-6.017, -11.982, 5.745], [-5.963, -6.03, 7.154], [-10.025, -5.991, 7.15], [-9.994, -10.047, 7.242], [-2.09, -1.957, 7.318], [-6.073, -10.006, 7.354], [-5.907, -2.007, 7.399], [-7.996, -5.902, 8.643], [-3.984, -10.003, 8.803], [-3.981, -6.191, 8.754], [-8.046, -1.975, 8.816], [-8.096, -9.842, 8.906], [-3.949, -1.992, 9.041], [-3.966, -4.156, 9.875], [-7.891, -4.04, 10.016], [-7.941, -7.77, 10.049], [-3.759, -8.087, 10.193], [-0.056, 0.002, 10.067], [-8.085, -10.563, 11.212], [-5.832, -3.476, 11.33], [-6.16, -11.96, 11.534], [-5.141, -8.136, 12.093], [-10.213, -11.925, 11.729], [-2.514, -4.204, 11.776], [-4.199, -1.586, 11.99], [-10.026, -8.011, 11.891], [-7.745, -5.672, 12.099], [-4.322, -10.506, 12.557], [-4.699, -5.616, 12.584], [-8.295, -3.144, 12.638], [-7.652, -8.047, 12.713], [-1.803, -5.918, 13.33], [-9.671, -10.125, 13.319], [-1.609, -0.983, 13.572], [-5.72, -3.249, 13.663], [-6.905, -0.838, 14.251], [-3.03, -3.28, 14.334], [-7.078, -10.682, 14.3], [-7.101, -5.54, 14.582], [-3.205, -8.052, 14.332], [-4.398, -10.487, 15.216], [-4.356, -0.889, 15.271], [-4.44, -5.654, 15.278], [-8.389, -3.228, 15.349], [-8.441, -8.048, 15.285], [-1.701, -0.892, 16.226], [-9.744, -10.469, 16.128], [-5.811, -8.09, 16.078], [-9.79, -5.659, 16.188], [-5.722, -3.224, 16.339], [-7.089, -10.469, 17.034], [-3.124, -8.065, 17.086], [-7.108, -5.66, 17.204], [-3.056, -3.272, 17.138], [-7.057, -0.847, 17.104], [-8.418, -3.268, 18.108], [-4.413, -0.856, 18.04], [-4.421, -10.46, 18.006], [-8.467, -8.05, 18.011], [-4.437, -5.674, 18.075], [-1.748, -0.855, 18.974], [-9.802, -10.46, 18.939], [-5.795, -8.068, 18.867], [-9.76, -5.662, 18.991], [-5.757, -3.268, 19.04], [-7.095, -5.636, 19.956], [-3.102, -3.265, 19.873], [-7.082, -0.866, 19.854], [-7.156, -10.478, 19.772], [-3.116, -8.047, 19.861]]}}], "notes_on_the_results": {"notes": ["in cells 1 and 2 the two interfaces together are rich in the semiconductor's anions, as the search could choose among a face's endings and add atoms; a real contact with fewer to draw on could have another barrier", "the search could add or remove atoms at the chemical potentials given, as if from a reservoir, and the interface energy includes what that gained; had the two crystals been their only source, with pure elements left over or the alloy's proportions shifted, the same cells would give 1.34 J/m², or less if those elements reacted in turn", "along (001) this ordered alloy is a stack of pure planes, and the search tried only three of each face's four endings, so which parent compound's layer meets the contact, and a surplus of up to a plane, may come from that limit or from only a slight preference"]}, "run_times": ["structure search with the learned potential PET-MAD, 4 runs (159 to 172 atoms): 711 to 847 s each on 16 vCPUs (AMD EPYC).", "r²SCAN relaxation in our DFT code, 2 runs (159 to 169 atoms): 351 to 394 s each on 16 vCPUs (AMD EPYC).", "r²SCAN single point in our DFT code (159 atoms): 539 s on 60 vCPUs (AMD EPYC).", "r²SCAN single point in our DFT code (169 atoms): 243 s on 16 vCPUs (AMD EPYC)."]}